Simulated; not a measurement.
{"formula": "KSmSe2", "space_group": "R-3m", "property": "band gap under pressure", "method": {"name": "r²SCAN+rVV10, from cells of slightly less and more volume with the shape and atoms relaxed, at 0 K", "program": "our DFT code", "known_error": "In our tests of r²SCAN on nine mostly stiff crystals without moments, the gap's dE/d ln V was on average 1.0 eV from the measured one and its dE/dP 7 meV per GPa, though a soft crystal's error per GPa can be many times that; none of those tests used our PAW files with 4f in the core."}, "notes": ["With 4f held in the core, the band edges are those of the other electrons, and the real crystal may have a 4f level between them.", "The remaining notes are on the crystal's structure and ground state.", "Sm is calculated as trivalent, with its 4f electrons held in the core, so their moment and levels are left out. Its PAW file is pslibrary's, regenerated with an added f projector that was set by agreement with VASP.", "Sm's empty 4f level may really lie below the conduction band, and narrow the gap.", "The gap in r²SCAN+rVV10 is usually too narrow, unless a real 4f level lies inside it."], "values": {"gap_slope_with_pressure_meV_per_GPa": -53.5, "gap_slope_with_log_volume_eV": 2.15, "least_direct_gap_slope_with_log_volume_eV": 2.06, "hydrostatic_bulk_modulus_GPa": 40.1}, "structure": {"cell": {"a": 4.254, "c": 22.691}, "sites": [["K", "3a", 0, 0, 0], ["Sm", "3b", 0, 0, 0.5], ["Se", "6c", 0, 0, 0.2373]], "relaxed_in": "r²SCAN+rVV10", "starting_structure": "a calculated one from the Materials Project"}, "ground_state": {"method": "r²SCAN+rVV10", "program": "our DFT code", "energy_above_hull_meV_per_atom": 0, "band_gap_eV": 2.17, "magnetic_order_without_4f_moments": "none"}, "notes_on_the_results": {"notes": ["With 2% less and more volume (steps of 0.02 in ln V), and the shape and atoms relaxed, the pressure changes by +0.84 and −0.77 GPa, which is a bulk modulus of 40.1 GPa. Each 1% of volume changes a by 0.29% and c by 0.43%.", "The r²SCAN+rVV10 gap changes by −44 meV when squeezed and by +42 meV when stretched, so dE/d ln V is 2.15 eV and dE/dP is −53.5 meV per GPa.", "The least direct gap changes by −43 meV when squeezed and by +40 meV when stretched, so its dE/d ln V is 2.06 eV and its dE/dP is −51.4 meV per GPa."]}, "run_times": {"this_property": ["Our DFT code, r²SCAN+rVV10 relaxation in a fixed cell, 5 runs (4 atoms, 392 k-points): from 10 s (1 step) to 16 s (3 steps) on 4 vCPUs (AMD EPYC), summing to 64 s.", "Our DFT code, r²SCAN+rVV10 single point with band energies, 3 runs (4 atoms, bands at 39 k-points): from 6 s (100 k-points) to 8 s (81 k-points) on 4 vCPUs (AMD EPYC), summing to 21 s.", "Together these used 5.7 vCPU-minutes."]}}